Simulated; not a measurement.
{"formula": "Ba2Ag3Ga5", "space_group": "P-4m2", "property": "plasma frequency and Fermi velocity", "method": {"name": "r²SCAN", "program": "The DFT code and BoltzTraP2 26.3.1", "known_error": "In our tests on 28 metals, its plasma frequencies missed the measured ones by 13% in the median and were mostly too high, most of all in the magnets Fe and FeSn, at 1.7 and 2.6 times the measured."}, "notes": ["BoltzTraP2 interpolated the bands from 594 irreducible k-points. The sums over the Fermi surface are at 300 K, without spin–orbit coupling. The plasma frequency is Drude's, unscreened. All electrons are taken to have one mean free path λ, which isn't calculated. Correlations that make electrons heavier are left out."], "values": {"plasma_frequency_eV": 4.45, "rms_fermi_velocity_1e5_m_per_s": 6.57, "resistivity_times_mean_free_path_1e-16_ohm_m2": 17.2, "lowest_plasma_frequency_eV": 2.67, "highest_plasma_frequency_eV": 5.11, "resistivity_times_mean_free_path_along_best_axis_1e-16_ohm_m2": 13.2, "resistivity_times_mean_free_path_along_worst_axis_1e-16_ohm_m2": 43.0}, "structure": {"cell": {"a": 4.568, "c": 11.148}, "sites": [["Ba", "2g", 0, 0.5, 0.2563], ["Ag", "1a", 0, 0, 0], ["Ag", "2g", 0, 0.5, 0.8647], ["Ga", "1b", 0.5, 0.5, 0], ["Ga", "1c", 0.5, 0.5, 0.5], ["Ga", "1d", 0, 0, 0.5], ["Ga", "2g", 0, 0.5, 0.6264]], "relaxed_in": "r²SCAN", "starting_structure": "a calculated one from the Alexandria database"}, "ground_state": {"method": "r²SCAN", "program": "dft", "energy_above_hull_meV_per_atom": 34, "magnetic_order": "none"}, "notes_on_the_results": {"notes": ["The plasma frequency is 5.11 eV in the ab plane and 2.67 along c, with a root mean square of 4.45. On their own k-mesh, these sums have 0.41 states per eV and atom at the Fermi level.", "The resistivity times λ is 13.2 × 10⁻¹⁶ Ω m² in the ab plane and 43.0 along c, with a harmonic mean of 17.2."]}, "run_times": {"this_property": ["r²SCAN single point with band energies (10 atoms, 196 k-points, bands at 40 k-points): 56 s on 4 vCPUs (Intel Xeon).", "r²SCAN single point with band energies, 6 runs (10 atoms, 196 k-points): from 19 s (bands at 228 k-points) to 32 s (bands at 594 k-points) on 16 vCPUs, summing to 2.6 min.", "BoltzTraP2, band interpolation and Boltzmann transport, 4 runs (10 atoms, 5 bands): from 4 s (40 irreducible k-points) to 6 s (594 irreducible k-points) on 4 vCPUs (AMD EPYC), summing to 19 s.", "Together these used 47 vCPU-minutes."]}}